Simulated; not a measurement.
{"formula": "Ca3WO6", "space_group": "R-3", "property": "point defect", "of": {"defect": "O vacancy", "site": ["O", "18f", 0.0275, 0.1852, 0.4039]}, "method": {"name": "DD-RSH-CAM supercell at one k-point, with the atoms held where r²SCAN left them after a search in PBEsol, and corrected for its size, with a higher spin's energy counted from its closed shell's by a second code", "program": "VASP 6.6.1, with our DFT code for the band gap and the permittivities, our DFT code for the energy of a higher spin against its closed shell, and pydefect 0.10.1 for the correction", "known_error": "Seven anion vacancies' levels were 0.2 eV from measured ones on average. None of those checks against measurement had a state whose energy was counted from its closed shell's by a second code, as one is here."}, "notes": ["The remaining notes are on the crystal's structure and ground state.", "In a wide-gap oxide of Ti, V, Nb, Ta, Mo or W, the gap in r²SCAN is typically 0 to 15% below the measured edge of absorption, by our tests."], "caution": "Some of these results are doubtful; see the notes after them.", "values": {"host_band_gap_eV": 6.45, "stable_charges": [2, 1, 0], "further_charges_may_be_stable": true, "transition_levels": [{"charges": "+2/+1", "above_valence_band_eV": 4.53, "below_conduction_band_eV": 1.91}, {"charges": "+1/0", "above_valence_band_eV": 5.12, "below_conduction_band_eV": 1.33}]}, "structure": {"cell": {"a": 9.358, "c": 10.968}, "sites": [["Ca", "18f", 0.0415, 0.2697, 0.2057], ["W", "3a", 0, 0, 0], ["W", "3b", 0, 0, 0.5], ["O", "18f", 0.0261, 0.1773, 0.896], ["O", "18f", 0.0275, 0.1852, 0.4039]], "relaxed_in": "r²SCAN", "starting_structure": "a calculated one from the Alexandria database"}, "ground_state": {"method": "r²SCAN", "program": "our DFT code", "energy_above_hull_meV_per_atom": 0, "magnetic_order": "none"}, "notes_on_the_results": {"notes": ["Charges from +2 to 0 were calculated, in a supercell of 80 atoms whose images lie 11.0 Å apart. There, at one mean-value k-point, away from Γ, VASP relaxed seven defect structures with PBEsol, and then, with r²SCAN, the best at each charge that the defect held. A relaxation stops, often at its first step in the second functional, once it is predicted to gain under 4 meV more in the first or 8 meV in the second, and that gain is counted. One that runs out of steps may have up to 50 meV left. The size correction (after Kumagai and Oba) uses a static permittivity of 12.3 to 14.2 by axis. Of two sites it is on the one that is lowest at a charge of +2, by 0.56 eV in PBEsol. Its other charges were started only there, and on another site its levels may differ.", "VASP then ran DD-RSH-CAM on three of the defect's structures and on the perfect cell, with the atoms held. Those are the states that were stable in r²SCAN or might become so, and the hybrid hasn't tested any other charge. The valence-band top is the perfect cell's highest level, moved by r²SCAN's step from its k-point to the true top, and the gap of 6.4 eV is DD-RSH-CAM's by our DFT code. These values leave out spin–orbit coupling, which narrows the ground state's gap by 0.07 eV. DD-RSH-CAM's share of exact exchange falls from 100% at short range to 27% at long range, which is the inverse of the crystal's electronic permittivity, and is half way between at 0.3 Å. Where a band edge is made of d levels whose shell isn't full, DD-RSH-CAM's gap can be far too wide: by 1 to 3 eV in the monoxides from MnO to NiO (Liu et al., 2020, J. Phys.: Condens. Matter 32, 015502). In our tests it is 0.7 eV too wide in TiO₂, whose shell is empty, and in LiCoO₂, whose cobalt has no moment, it is 6.5 eV where HSE06 gives 4.2.", "As the Fermi level rises through the gap, the defect's charge goes from +2 to +1, then 0. (+2/+1) lies 4.53 eV above the valence-band top and 1.91 eV below the conduction-band bottom. (+1/0) lies 5.12 eV above the valence-band top and 1.33 eV below the conduction-band bottom. No negative state was found to be stable in the gap.", "Counting from the valence-band top, the study from r²SCAN's energies, in HSE06's gap of 4.9 eV, has (+2/+1) at 3.36 eV; (+1/0) at 4.11 eV. That puts (+2/+1) 1.51 eV and (+1/0) 0.76 eV below HSE06's conduction-band bottom.", "At a charge of +2, its nearest W (at first 1.93 Å away) moves about 0.3 Å outwards, and its 2 nearest Ca (at first 2.29 to 2.35 Å away) move about 0.25 Å outwards. At a charge of +1, with one unpaired electron and 62% of the atoms' spin on one W, its nearest W (at first 1.93 Å away) moves about 0.2 Å outwards, and its 2 nearest Ca (at first 2.29 to 2.35 Å away) move about 0.1 Å outwards. At a charge of 0, with two unpaired electrons and 54% of the atoms' spin on one W, its nearest W (at first 1.93 Å away) moves about 0.05 Å outwards, and its 2 nearest Ca (at first 2.29 to 2.35 Å away) move about 0.1 Å outwards.", "Where a closed shell's last filled and first empty orbitals lay close in energy and were at least partly localised, our DFT code relaxed it in r²SCAN both without spin and as a triplet. For the charge of 0, where they lay 0.61 eV apart, the triplet lies 0.08 eV higher than the closed shell. So the spin at 0 is unsure in r²SCAN. Our DFT code then ran DD-RSH-CAM on both spins, each held at its own structure in r²SCAN. The higher spin's energy is VASP's for the closed shell plus our DFT code's difference, and its atoms' spins are our DFT code's, by Hirshfeld's partition. In DD-RSH-CAM the triplet at 0 is 0.08 eV lower than the closed shell, and takes its place. That is too near for DD-RSH-CAM to settle the spin. No state with opposed spins and no net moment was sought.", "At a charge of +1, DD-RSH-CAM leaves a force of 1.2 eV/Å, net of any in the perfect cell, on an atom, so that state might gain up to some tenths of an eV by relaxing.", "No run was made at a negative charge, since the search stops where PBEsol shows no level of the defect's own for more electrons, so such a state isn't ruled out.", "Each charge's spin was chosen at a k-point that splits degenerate levels, and in PBEsol unless another came close there or a triplet was run as above, so a higher one may be the true one."]}, "run_times": {"this_property": ["Our DFT code, r²SCAN DFPT permittivity and Born charges with their ground state (20 atoms, 54 k-points, further k-points of its own for the field's response): 12 s on 16 vCPUs (AMD EPYC).", "Our DFT code, RPA@r²SCAN dielectric matrix at one q-point with its ground state (20 atoms, 4 k-points, 1,157 empty bands, 150 eV screening cutoff): 27 s on 16 vCPUs (AMD EPYC).", "Our DFT code, DD-RSH-CAM single point (20 atoms, 3×3×3 k-mesh): 36 s on 16 vCPUs (AMD EPYC).", "Our DFT code, DD-RSH-CAM's screened stand-in single point with band energies (20 atoms, 3×3×3 k-mesh, bands at 2 k-points): 62 s on 16 vCPUs (AMD EPYC).", "Our DFT code, r²SCAN single point (20 atoms, 54 k-points): 12 s on 4 vCPUs (AMD EPYC).", "Our DFT code, HSE06 single point with band energies (20 atoms, 3×3×3 k-mesh, bands at 2 k-points): 48 s on 16 vCPUs (AMD EPYC).", "Our DFT code, r²SCAN single point with band energies (20 atoms, 81 k-points, bands at 4 k-points): 12 s on 4 vCPUs (AMD EPYC).", "Our DFT code, r²SCAN DFPT Γ-point phonons, permittivity and Born charges with their ground state (20 atoms, 54 k-points, further k-points of its own for the field's response): 42 s on 16 vCPUs (AMD EPYC).", "pydefect, finite-size charge corrections, 9 runs: 2 s each on 4 vCPUs, summing to 18 s.", "Our DFT code, r²SCAN relaxation of a supercell's atoms, to compare its spins, 2 runs (79 atoms, 1 k-point): 34 s (2 steps) and 3.0 min (spin-polarised, 5 steps) on 4 vCPUs (Intel Xeon).", "Our DFT code, DD-RSH-CAM single point of a supercell, to compare its spins, 2 runs (79 atoms, 1 k-point): 9.0 min and 29 min (spin-polarised) on 4 vCPUs (Intel Xeon).", "Its runs, timed or not, include those on the perfect crystal, and the semilocal search for the defect's structures."]}}